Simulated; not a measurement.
{"formula": "La2HgI6", "space_group": "P-31m", "property": "effective masses", "method": {"name": "r²SCAN+rVV10 without spin–orbit coupling or phonons, as the bare bands' conductivity masses, averaged over each edge's carriers at 300 K", "program": "The DFT code and BoltzTraP2 26.3.1"}, "notes": ["A carrier's mass is the harmonic mean over directions.", "The distance to the next band is the least at one k-point, among the states within 0.1 eV of the edge.", "Coordinates of k are in the reciprocal axes of the conventional cell.", "The remaining notes are on the crystal's structure and ground state.", "The gap of a halide in r²SCAN+rVV10 is typically 25 to 35% too narrow, by our tests."], "caution": "Some of these results are doubtful; see the notes after them.", "structure": {"cell": {"a": 8.176, "c": 7.599}, "sites": [["La", "2c", "1/3", "2/3", 0], ["Hg", "1b", 0, 0, 0.5], ["I", "6k", 0.3786, 0, 0.2468]], "relaxed_in": "r²SCAN+rVV10", "starting_structure": "a calculated one from the Alexandria database"}, "values": {"electron_mass_mₑ": 8.4, "electron_masses_by_direction_mₑ": {"in the ab plane": 7.5, "along c": 11}, "electron_density_of_states_mass_mₑ": 11, "effective_density_of_conduction_states_at_300_K_per_cm3": 9.1e+20, "conduction_bottom_at": "near k = (0.64, −0.31, 0.08)", "distance_to_the_next_conduction_band_eV": 0.0, "hole_mass_mₑ": 0.81, "hole_density_of_states_mass_mₑ": 0.77, "effective_density_of_valence_states_at_300_K_per_cm3": 1.7e+19, "valence_top_at": "A", "distance_to_the_next_valence_band_eV": 1.54}, "ground_state": {"method": "r²SCAN+rVV10", "program": "dft", "energy_above_hull_meV_per_atom": 137, "magnetic_order": "none"}, "notes_on_the_results": {"notes": ["Two bands meet at the conduction bottom, to within 5 meV.", "The remaining notes are on the crystal's structure and ground state.", "The crystal's relaxation moved far from the starting structure.", "The crystal's strongest bonds, judged by their lengths, formed layers before its relaxation, and now form a three-dimensional network."], "on_the_method": {"known_error": "We have no test on bands as narrow as its electrons', whose masses depend strongly on the functional, and whose real carriers often hop as small polarons, while in our tests the holes' masses of nine semiconductors were 13% off HSE06's."}}, "run_times": {"this_property": ["r²SCAN+rVV10 single point with band energies, 3 runs (9 atoms, 3×3×3 k-mesh): from 12 s (bands at 1 k-point) to 28 s (bands at 26 k-points) on 4 vCPUs (Intel Xeon), summing to 64 s.", "r²SCAN+rVV10 single point with band energies, 3 runs (9 atoms, 3×3×3 k-mesh): from 25 s (bands at 320 k-points) to 44 s (bands at 94 k-points) on 16 vCPUs (Intel Xeon), summing to 1.7 min.", "BoltzTraP2, band interpolation and Boltzmann transport (9 atoms, 14 bands, 104 irreducible k-points): 4 s on 4 vCPUs (Intel Xeon).", "Together these used 32 vCPU-minutes."]}}